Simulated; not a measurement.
{"formula": "La3Fe2Cr2CmO12", "space_group": "Pmm2", "property": "relaxed structure and formation energy", "method": {"name": "r²SCAN+U (U = 2.5 eV on Fe and 1 eV on Cr)", "program": "dft", "known_error": "On oxides and halides with a U in our tests, it missed measured formation enthalpies by 0.03 eV per atom and volumes by 1% on average."}, "notes": ["DFT took every step of the relaxation. No distortion of lower symmetry was looked for, except any that an order of spins or orbitals brings, so the crystal may be unstable against one.", "The values with spin–orbit coupling rest on a further run, with no atom moved and the spins started along c. All the others leave it out. With Pa to Cm we haven't tested the coupling's effect on the formation energy against measurement, and it can differ much between functionals and between programs.", "The hull is built from a list of measured and predicted phases of these elements, in the same method. Most of those were relaxed by a learned potential and then loosely by DFT, which in a few left the potential's cell as it was.", "The energies of the metals with a U, and of O₂, F₂ and Cl₂, each have a shift that is fitted to measured formation enthalpies.", "The density takes Cm's mass number as 247.", "A label such as La1 counts that element's sites, in the structure's order.", "Nearly all the compounds of Cm from which the hull is built are copies of like elements' compounds, so a missing competing phase is likelier than usual.", "Curium has no stable isotope, so this crystal is radioactive.", "Its gap is called direct or indirect in the zone of the magnetic cell, which is twice as large as the crystal's primitive cell and folds its bands.", "In our tests on oxides, the gap in r²SCAN with a U missed measured ones by 0.5 eV on average, and was about as often too wide as too narrow.", "r²SCAN+U can choose the wrong magnetic order, or give one to a crystal that really has none."], "caution": "Some of these results are doubtful; see the notes after them.", "values": {"formation_energy_eV_per_atom": -2.945, "energy_above_hull_meV_per_atom": 46, "band_gap_eV": 2.39, "gap_is_direct": true, "least_direct_gap_eV": 2.39, "density_g_per_cm3": 7.52, "volume_Å3_per_atom": 11.84, "magnetic_order": "antiferromagnetic", "kind_of_order_is_decided_in_this_method": true, "net_moment_μB_per_formula_unit": 0.0, "formation_energy_with_spin_orbit_eV_per_atom": -2.94, "band_gap_with_spin_orbit_eV": 2.38, "dimensions_of_bonding": 3, "is_polar": true, "nearest_neighbours_Å": {"Cr–O": 1.94, "Fe–O": 1.97, "Cm–O": 2.47, "La–O": 2.49}, "neighbours": {"La1, La2 and La3": "12 O at 2.49 to 3.13 Å", "Fe": "6 O at 1.97 to 2.02 Å [FeO₆ octahedron]", "Cr": "6 O (1 at 1.94, 4 at 1.97 and 1 at 1.99 Å) [CrO₆ octahedron]", "Cm": "12 O (8 at 2.47 to 2.70 and 4 at 3.07 Å)", "O1": "2 Cr at 1.99 Å (156° apart) and 4 La (2 at 2.51 and 2 at 3.03 Å)", "O2": "2 Fe at 1.99 Å (156° apart) and 4 La (2 at 2.50 and 2 at 3.08 Å)", "O3": "2 Cr at 1.97 Å (155° apart), 2 Cm at 2.48 Å and 2 La at 3.06 Å", "O4": "2 Fe at 1.97 Å (155° apart), 2 Cm at 2.47 Å and 2 La at 3.13 Å", "O5": "2 Fe at 1.97 Å (179° apart), 1 Cm at 2.70 Å and 3 La (1 at 2.76 and 2 at 2.77 Å)", "O6": "2 Cr at 1.97 Å (178° apart), 1 Cm at 2.69 Å and 3 La (1 at 2.71, 1 at 2.72 and 1 at 2.79 Å)", "O7": "1 Cr at 1.97 Å, 1 Fe at 2.02 Å (Cr–O–Fe 158°) and 4 La (2 at 2.50 and 2 at 3.06 Å)", "O8": "1 Cr at 1.94 Å, 1 Fe at 1.98 Å (Cr–O–Fe 155°), 2 La at 2.49 Å and 2 Cm at 3.07 Å"}, "shortest_distances_of_other_pairs_Å": {"La–Cr": 3.35, "Fe–Cm": 3.36, "Cr–Cm": 3.36, "La–Fe": 3.39, "Fe–Cr": 3.83, "La–Cm": 3.83, "La–La": 3.85, "Fe–Fe": 3.85, "Cr–Cr": 3.85, "Cm–Cm": 3.95}, "lowest_mixture_of_other_formulas": [{"formula": "LaCrO3", "space_group": "Pnma", "share_of_atoms": 0.5, "formation_energy_eV_per_atom": -3.199, "structure_is_from": "the Materials Project"}, {"formula": "FeCmO3", "space_group": "Pnma", "share_of_atoms": 0.25, "formation_energy_eV_per_atom": -2.718, "structure_is_by_analogy": true}, {"formula": "LaFeO3", "space_group": "Pnma", "share_of_atoms": 0.25, "formation_energy_eV_per_atom": -2.848, "structure_is_from": "the Materials Project"}], "energy_above_that_mixture_meV_per_atom": 46}, "structure": {"cell": {"a": 3.948, "b": 7.744, "c": 7.743}, "sites": [["La", "1a", 0, 0, 0], ["La", "1a", 0, 0, 0.4967], ["La", "1b", 0, 0.5, 0.0056], ["Fe", "2h", 0.5, 0.2516, 0.7479], ["Cr", "2h", 0.5, 0.2512, 0.2532], ["Cm", "1b", 0, 0.5, 0.5004], ["O", "1c", 0.5, 0, 0.1995], ["O", "1c", 0.5, 0, 0.8017], ["O", "1d", 0.5, 0.5, 0.3074], ["O", "1d", 0.5, 0.5, 0.6919], ["O", "2g", 0, 0.2542, 0.7482], ["O", "2g", 0, 0.2543, 0.2551], ["O", "2h", 0.5, 0.3011, 0.0035], ["O", "2h", 0.5, 0.1956, 0.4981]], "relaxed_in": "r²SCAN+U (U = 2.5 eV on Fe and 1 eV on Cr)", "before_relaxation": {"source": "a guess, made by putting other elements into another crystal's structure, with its cell estimated from like compounds, by learned potentials and a fit to DFT's volumes", "space_group": "Pmm2", "cell": {"a": 3.877, "b": 7.755, "c": 7.794}, "sites": [["La", "1a", 0, 0, 0], ["La", "1a", 0, 0, 0.4976], ["La", "1b", 0, 0.5, 0], ["Fe", "2h", 0.5, 0.2507, 0.7481], ["Cr", "2h", 0.5, 0.2505, 0.2492], ["Cm", "1b", 0, 0.5, 0.4975], ["O", "1c", 0.5, 0, 0.249], ["O", "1c", 0.5, 0, 0.7486], ["O", "1d", 0.5, 0.5, 0.252], ["O", "1d", 0.5, 0.5, 0.7461], ["O", "2g", 0, 0.2514, 0.7473], ["O", "2g", 0, 0.2517, 0.2505], ["O", "2h", 0.5, 0.2502, 0], ["O", "2h", 0.5, 0.2529, 0.4977]]}}, "notes_on_the_results": {"notes": ["The crystal's relaxation moved far from the starting structure.", "Through its 12 O, La1 shares faces with 6 La, 4 Fe and 4 Cr, and corners with 8 La and 4 Cm. Through their 12 O, La2 and La3 each share faces with 4 La, 4 Fe, 4 Cr and 2 Cm, and corners with 8 La and 4 Cm. Through its 6 O, Fe shares faces with 6 La and 2 Cm, and corners with 4 Fe (Fe–O–Fe 155 to 179°) and 2 Cr. Through its 6 O, Cr shares faces with 6 La and 2 Cm, and corners with 2 Fe and 4 Cr (Cr–O–Cr 155 to 178°). Through its 12 O, Cm shares faces with 4 La, 4 Fe, 4 Cr and 2 Cm, and corners with 12 La.", "The formation energy is relative to double hcp La, Fe's fitted energy, Cr's fitted energy, antiferromagnetic distorted double hcp Cm and O₂'s fitted energy.", "Another structure of this formula, one built by analogy with a form of La₃SmFe₂Cr₂O₁₂, in space group Pmm2 too but with its atoms arranged differently, lies 38 meV per atom above the crystal.", "Occupations of the d shells' natural orbitals, out of 1 for each spin, with U = 1 eV on Cr and 2.5 eV on Fe: Fe, majority 1.00 × 3, 0.99, 0.98 and minority 0.29, 0.26, 0.10 × 3; Cr, majority 0.98 × 3, 0.31, 0.29 and minority 0.25, 0.23, 0.11 × 3."]}, "run_times": {"relaxation_and_ground_state": ["r²SCAN+U single point, 11 runs (20 atoms, spin-polarised): from 2.2 min (72 k-points, light settings) to 13 min (54 k-points) on 4 vCPUs (Intel Xeon), summing to 45 min.", "r²SCAN+U single point, 37 runs (spin-polarised): from 17 s (20 atoms, 72 k-points, light settings) to 2.3 min (40 atoms, 40 k-points, light settings) on 16 vCPUs, summing to 43 min.", "r²SCAN+U search for the lowest filling of the orbitals, 2 runs (20 atoms, 12 k-points, spin-polarised, light settings): 5.1 to 5.4 min each on 4 vCPUs (Intel Xeon).", "r²SCAN+U relaxation, 3 runs (spin-polarised): from 5.6 min (20 atoms, 90 k-points, 9 steps) to 14 min (20 atoms, 72 k-points, 21 steps) on 16 vCPUs (Intel Xeon), summing to 26 min.", "r²SCAN+U single point with band energies, 3 runs (40 atoms, spin-polarised): from 33 s (16 k-points, bands at 9 k-points) to 3.3 min (90 k-points, bands at 45 k-points) on 16 vCPUs, summing to 5.1 min.", "r²SCAN+U+SOC single point with band energies (40 atoms, 16 k-points, bands at 9 k-points): 8.8 min on 16 vCPUs (Intel Xeon).", "Together these used 26 vCPU-hours."]}}